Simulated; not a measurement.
{"formula": "Cs2Zn(N3)4", "space_group": "Pca2_1", "property": "Bader charges", "method": {"name": "r²SCAN, with Bader's analysis of the density", "program": "our DFT code", "known_error": "In our tests on over 100 crystals, our DFT code's and VASP's mean charges of an element differed by 0.01 e in the median, and by about 0.3 e at most, in perchlorates, where our DFT code's match a calculation with all the electrons."}, "notes": ["Sites are numbered by element in the order of the structure's list, and are given only where an element's atoms differ by 0.05 e or more.", "A Bader charge is not an oxidation state: in a salt it's usually smaller, and in an alloy it also counts how the atoms share the space.", "Our own script averages the atoms' charges, and gives any maximum of the density on a bond between two like atoms of a non-metal or metalloid to those atoms.", "The remaining notes are on the crystal's structure and ground state.", "r²SCAN makes azides too stable beside N₂. So an azide can seem stable though the real one would release energy by giving off N₂.", "The gap in r²SCAN is typically 20 to 30% too narrow, by our tests."], "structure": {"cell": {"a": 21.666, "b": 6.842, "c": 7.443}, "sites": [["Cs", "4a", 0.0154, 0.1769, 0], ["Cs", "4a", 0.1953, 0.181, 0.2552], ["Zn", "4a", 0.1309, 0.571, 0.7665], ["N", "4a", 0.0561, 0.2309, 0.413], ["N", "4a", 0.0572, 0.3384, 0.5331], ["N", "4a", 0.056, 0.4481, 0.6571], ["N", "4a", 0.0945, 0.8062, 0.2008], ["N", "4a", 0.1089, 0.6724, 0.1157], ["N", "4a", 0.1073, 0.8576, 0.7381], ["N", "4a", 0.1239, 0.5321, 0.0308], ["N", "4a", 0.1354, 0.0009, 0.775], ["N", "4a", 0.1599, 0.1468, 0.8109], ["N", "4a", 0.2059, 0.5347, 0.6188], ["N", "4a", 0.2286, 0.6801, 0.5581], ["N", "4a", 0.2482, 0.8165, -0.0028]], "relaxed_in": "r²SCAN", "starting_structure": "a measured one from the Crystallography Open Database"}, "values": {"mean_charges_e": {"Cs": 0.9, "Zn": 1.3, "N": -0.26}, "charges_of_unlike_sites_e": {"N1": -0.17, "N2": -0.23, "N3": -0.39, "N4": -0.16, "N5": -0.21, "N6": -0.38, "N7": -0.39, "N8": -0.23, "N9": -0.19, "N10": -0.41, "N11": -0.21, "N12": -0.13}, "mean_basin_volumes_Å3": {"Cs": 36.9, "Zn": 11.3, "N": 15.6}}, "ground_state": {"method": "r²SCAN", "program": "our DFT code", "energy_above_hull_meV_per_atom": 166, "magnetic_order": "none"}, "run_times": {"this_property": ["Our DFT code, r²SCAN single point with Bader charges (60 atoms, 40 k-points): 70 s on 16 vCPUs (AMD EPYC)."]}}